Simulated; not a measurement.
{"formula": "TaSe2", "space_group": "P-6m2", "property": "phonon-limited electrical resistivity", "method": {"name": "An attempt at harmonic phonons and their coupling to the electrons by linear response in r²SCAN, without spin–orbit coupling", "program": "dft", "known_error": "In our tests, several metals that have been made had an imaginary phonon in PBEsol, and of the 48 that didn't, three had one in r²SCAN."}, "notes": ["The run wasn't on the structure given, but on the one to which it relaxes again in r²SCAN without dispersion forces or moments.", "The remaining notes are on the crystal's structure and ground state.", "The magnetic orders were compared without spin–orbit coupling, which is strong on Ta, and can change which is lowest."], "caution": "The crystal's structure or ground state is in some doubt; see the notes after the results.", "structure": {"cell": {"a": 3.455, "c": 25.866}, "sites": [["Ta", "1a", 0, 0, 0], ["Ta", "1d", "1/3", "2/3", 0.5], ["Ta", "2g", 0, 0, 0.2491], ["Se", "2g", 0, 0, 0.4356], ["Se", "2h", "1/3", "2/3", 0.0644], ["Se", "2i", "2/3", "1/3", 0.1849], ["Se", "2i", "2/3", "1/3", 0.3136]], "relaxed_in": "r²SCAN+rVV10", "starting_structure": "a calculated one from the Materials Project"}, "values": {"resistivity_300K_microohm_cm": null}, "ground_state": {"method": "r²SCAN+rVV10", "program": "dft", "energy_above_hull_meV_per_atom": 0, "magnetic_order": "ferromagnetic", "kind_of_order_is_decided_in_this_method": false}, "notes_on_the_results": {"notes": ["No value is given. The ground state has moments, which a run in PBEsol didn't keep, and this calculation is of the crystal without them.", "In r²SCAN it has an imaginary harmonic phonon, of 8.4i meV at q = (0.5, 0, 0) in the reciprocal axes of the cell that is given. The crystal may distort, or be held by its atoms' own motion, or the functional may be wrong. In that phonon, Ta has 66% of the atoms' mean square displacement and Se 34%. That displacement is 71% in the plane of a and b and 29% along c. Of the mean square motion between Ta and its nearest neighbours (Se), 4% is along the bonds and the rest across them.", "The remaining notes are on the crystal's structure and ground state.", "The magnetic order is undecided, since the lowest states are too close to rank with confidence. DFT often gives a metal weak moments that the real one lacks, so this one's may not be real.", "Spin–orbit coupling takes the ground state's density of states at the Fermi level from 0.45 to 0.61 per eV per atom. So large a change may come from a sharp peak, and is then unreliable.", "Spin–orbit coupling takes the ground state's largest spin moment from 0.41 to 0.27 μB."]}, "run_times": {"this_property": ["r²SCAN single point (12 atoms, 49 k-points): 15 s on 4 vCPUs (AMD EPYC).", "r²SCAN relaxation, 2 runs (12 atoms): 17 s (242 k-points, 6 steps) and 19 s (392 k-points, 4 steps) on 16 vCPUs (AMD EPYC).", "r²SCAN DFPT electron–phonon coupling with its ground state, Boltzmann resistivity and Eliashberg equations, stopped early after an imaginary phonon (12 atoms, 128 k-points, 16-point q-mesh): 3.9 min on 60 vCPUs (Intel Xeon).", "Together these used 4.1 vCPU-hours."]}}